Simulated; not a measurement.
{"formula": "Fe2V4O13", "space_group": "P2_1/c", "property": "orbital make-up of the electronic states", "method": {"name": "r²SCAN+U (U = 2.5 eV on Fe and 1 eV on V), with Löwdin's projections of the states", "program": "our DFT code", "known_error": "In our tests on eleven compounds of Cr to Ni, VASP's U, which acts on other orbitals than our DFT code's, gave the d states 1 to 9 points more of the valence edge, in one made the lowest empty state another band's, and moved the d states' centre up by up to 0.4 eV and the anion's p down by up to 0.6 in the five where those were compared, while another choice of orbitals often changes a share by 10 to 60% of itself."}, "notes": ["Our DFT code projects the states on free atoms' orbitals, made orthogonal by Löwdin's method, and our own script averages over energy, so counts and shares are approximate.", "A shell's centre is the mean energy of the middle 80% of its filled states, over all its element's atoms, and its marks are the means around their 10% and 90% points. Its count includes its share of the bonds, so a formally empty shell has one too.", "What a shell has below the lowest energy that is counted, as in the 2s bands of N, O and F, is left out, so its count can be short.", "Energies are from the valence-band top, and states are counted down to −12 eV. A shell may have gaps between its marks, so its centre is a mean and needn't be a level. Weight in a distant band can pull a mark far out, and the centre too.", "The U lowers the filled states of the shell that it acts on and raises the empty ones, so these figures depend on its size.", "The shares of the highest filled and the lowest empty state are means over any states that are degenerate with them. Those within 0.3 eV can differ, since a flatter band nearby can outweigh that state.", "The rest of the states lies in shells that aren't named, such as most elements' outer s, or in no orbital, as between the atoms. Most metals' empty p shells aren't projected on, so their neighbours' counts and shares take in part of that weight.", "The remaining notes are on the crystal's structure and ground state.", "In our tests on oxides, the gap in r²SCAN with a U missed measured ones by 0.5 eV on average, and was about as often too wide as too narrow.", "r²SCAN+U can choose the wrong magnetic order, or give one to a crystal that really has none."], "values": {"filled_shells": {"Fe 3d": {"electrons_per_atom": 5.5, "centre_eV": -5.55, "lower_mark_eV": -6.5, "upper_mark_eV": -1.6}, "V 3d": {"electrons_per_atom": 2.9, "centre_eV": -3.22, "lower_mark_eV": -4.5, "upper_mark_eV": -1.5}, "O 2p": {"electrons_per_atom": 4.8, "centre_eV": -2.3, "lower_mark_eV": -4.4, "upper_mark_eV": -0.5}}, "shares_within_0.3_eV_of_the_valence_band_top_percent": {"O 2p": 86, "Fe 3d": 9, "V 3d": 3, "the rest": 2}, "shares_within_0.3_eV_of_the_conduction_band_bottom_percent": {"Fe 3d": 63, "V 3d": 28, "O 2p": 7, "the rest": 2}, "shares_of_the_highest_filled_state_percent": {"O 2p": 89, "Fe 3d": 7, "V 3d": 2, "the rest": 2}, "shares_of_the_lowest_empty_state_percent": {"Fe 3d": 57, "V 3d": 36, "O 2p": 6, "the rest": 1}}, "structure": {"cell": {"a": 8.359, "b": 9.421, "c": 14.614, "beta": 102.63}, "sites": [["Fe", "4e", 0.193, 0.0006, 0.0073], ["Fe", "4e", 0.3052, 0.0011, 0.4837], ["V", "4e", 0.0418, 0.7097, 0.0919], ["V", "4e", 0.1405, 0.7405, 0.8239], ["V", "4e", 0.2538, 0.2237, 0.6721], ["V", "4e", 0.4683, 0.2134, 0.9057], ["O", "4e", 0.0084, 0.6178, 0.5464], ["O", "4e", 0.0571, 0.1668, 0.6845], ["O", "4e", 0.1386, 0.6157, 0.0243], ["O", "4e", 0.1414, 0.1371, 0.4116], ["O", "4e", 0.1602, 0.6155, 0.3902], ["O", "4e", 0.1579, 0.7136, 0.2093], ["O", "4e", 0.2326, 0.1156, 0.125], ["O", "4e", 0.28, 0.6196, 0.8702], ["O", "4e", 0.319, 0.1128, 0.6006], ["O", "4e", 0.3469, 0.6399, 0.5763], ["O", "4e", 0.3496, 0.116, 0.9588], ["O", "4e", 0.3872, 0.2245, 0.7834], ["O", "4e", 0.493, 0.1151, 0.4527]], "relaxed_in": "r²SCAN+U (U = 2.5 eV on Fe and 1 eV on V)", "starting_structure": "a measured one from the Crystallography Open Database"}, "ground_state": {"method": "r²SCAN+U", "program": "our DFT code", "energy_above_hull_meV_per_atom": 0, "magnetic_order": "antiferromagnetic"}, "run_times": {"this_property": ["Our DFT code, r²SCAN+U single point with density of states (76 atoms, 3×3×3 k-mesh, 168-point k-mesh for the density of states, spin-polarised): 44 min on 16 vCPUs (AMD EPYC)."]}}